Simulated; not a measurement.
{"formula": "C3H4EuN4O3", "space_group": "P2_1/c", "property": "effective masses", "method": {"name": "r²SCAN+rVV10 without spin–orbit coupling or phonons, as the bare bands' conductivity masses, averaged over each edge's carriers at 300 K", "program": "The DFT code and BoltzTraP2 26.3.1", "known_error": "We have no test on magnets or on bands as narrow as its holes', whose masses depend strongly on the functional, and whose real carriers often hop as small polarons."}, "notes": ["The layers lie in the bc plane.", "A carrier's mass is the harmonic mean over directions.", "The distance to the next band is the least at one k-point, among the states within 0.1 eV of the edge.", "A density-of-states mass is that of one band with both spins which would hold as many carriers.", "Spin–orbit coupling on its heavy atoms can change the masses markedly.", "The moments are held in their order, which a real crystal may have lost at 300 K. Another order, even of nearly the same energy, can halve or double a heavy mass.", "Values are capped at 50 mₑ. A heavier mass is only rough, and the interpolation's noise can make it far too light.", "r²SCAN+rVV10 puts europium's filled 4f states too high, so the holes here may be theirs where a real crystal's aren't.", "Coordinates of k are in the reciprocal axes of the conventional cell.", "The remaining notes are on the crystal's structure and ground state.", "r²SCAN can make the volume of a compound of divalent Eu 5% too small.", "r²SCAN puts europium's filled 4f states too high, so the real gap may be much wider than r²SCAN's.", "r²SCAN+rVV10 can choose the wrong magnetic order, or give one to a crystal that really has none."], "caution": "Some of these results are doubtful; see the notes after them.", "structure": {"cell": {"a": 7.723, "b": 6.994, "c": 12.868, "beta": 99.23}, "sites": [["Eu", "4e", 0.0071, 0.223, 0.1957], ["C", "4e", 0.1575, 0.6322, 0.0748], ["C", "4e", 0.1809, 0.13, 0.9605], ["C", "4e", 0.3861, 0.5531, 0.7883], ["O", "4e", 0.1775, 0.7131, 0.9946], ["O", "4e", 0.2212, 0.5339, 0.7705], ["O", "4e", 0.2144, 0.1601, 0.0542], ["N", "4e", 0.1401, 0.5518, 0.1538], ["N", "4e", 0.1489, 0.0998, 0.8687], ["N", "4e", 0.4691, 0.5903, 0.8862], ["N", "4e", 0.4815, 0.538, 0.7105], ["H", "4e", 0.3924, 0.6257, 0.94], ["H", "4e", 0.3859, 0.0301, 0.7747], ["H", "4e", 0.4045, 0.1338, 0.6016], ["H", "4e", 0.417, 0.005, 0.1399]], "relaxed_in": "r²SCAN+rVV10", "starting_structure": "a calculated one from the Open Quantum Materials Database"}, "values": {"electron_mass_mₑ": 0.8, "electron_masses_by_direction_mₑ": {"at 3° from the normal to the bc plane": 0.66, "at 3° from c": 0.75, "along b": 1.1}, "electron_mass_within_layers_mₑ": 0.89, "electron_density_of_states_mass_mₑ": 0.52, "effective_density_of_conduction_states_at_300_K_per_cm3": 9.3e+18, "conduction_bottom_at": "Γ", "distance_to_the_next_conduction_band_of_its_spin_eV": 0.5, "distance_to_the_conduction_bottom_of_the_other_spin_eV": 0.09, "hole_mass_mₑ": "over 50", "hole_masses_by_direction_mₑ": {"along b": "over 50", "along c": "over 50", "normal to the bc plane": "over 50"}, "hole_mass_within_layers_mₑ": "over 50", "hole_density_of_states_mass_mₑ": 23, "effective_density_of_valence_states_at_300_K_per_cm3": 2.8e+21, "valence_top_at": "zone-boundary point k = (0.5, 0, 0)", "distance_to_the_next_valence_band_of_its_spin_eV": 0.0, "distance_to_the_valence_top_of_the_other_spin_eV": "over 3"}, "ground_state": {"method": "r²SCAN+rVV10", "program": "dft", "energy_above_hull_meV_per_atom": 79, "magnetic_order": "ferromagnetic", "kind_of_order_is_decided_in_this_method": false}, "notes_on_the_results": {"notes": ["The valence band comes within 0.02 eV of its top at Γ too.", "Holes, whose edge lies at the zone-boundary point k = (0.5, 0, 0): 100 mₑ along b, 140 along c and over 2200 normal to the bc plane, with a harmonic mean of 170. Within the layers the mass runs from 100 mₑ along b to 140 along c, with a harmonic mean of 120. Their band comes within 0.02 eV of that edge at Γ, where the gap counts as direct. Their density-of-states mass, that of one band with both spins which would hold as many carriers as all their valleys do, is 23.2 mₑ. At the edge's own wavevector, the next band of its spin lies 0.02 eV lower. Among the states within 0.1 eV of the edge, that vertical distance falls to zero. The other spin's edge lies about 4.61 eV lower.", "The gap of these bands, 0.63 eV, is well under HSE06's, 2.80, so their edges may be other states than the real ones, or have other shapes.", "The remaining notes are on the crystal's structure and ground state.", "The magnetic order is undecided, since the lowest states are too close to rank with confidence."]}, "run_times": {"this_property": ["r²SCAN+rVV10 single point with band energies, 6 runs (60 atoms, 64 k-points, spin-polarised): from 70 s (bands at 42 k-points) to 3.9 min (bands at 320 k-points) on 16 vCPUs (AMD EPYC), summing to 14 min.", "BoltzTraP2, band interpolation and Boltzmann transport (60 atoms, 32 bands, 363 irreducible k-points): 18 s on 4 vCPUs (AMD EPYC).", "Together these used 3.7 vCPU-hours."]}}